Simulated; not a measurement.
{"formula": "Ca2Ge7O16", "space_group": "P-4b2", "property": "Seebeck coefficient against doping and temperature", "of": {"carriers": "electrons"}, "method": {"name": "Boltzmann equation at a constant relaxation time, on HSE06's bands with spin–orbit coupling, as our own script fitted them to its levels and r²SCAN's", "program": "The DFT code and BoltzTraP2 26.3.1", "known_error": "In our only tests with gaps over 1 eV in r²SCAN, on three oxides and TiCoSb, whose gaps reach 2.2 eV, it fell short of all 14 measured coefficients, typically by a third. Our checks add no k-points between the lines that a note describes, so a value can occasionally be off by several times what they show, above all where many bands cross near an edge, as in a supercell."}, "notes": ["Each mass is that of one parabolic band with as many electrons and the same conductivity or Seebeck coefficient.", "The values without an axis are for grains of all orientations side by side.", "While one sign of carrier conducts, the coefficient depends on how the relaxation time changes with energy, and not on its length. The second set of values has scattering in proportion to the density of states, which in doped crystals missed measurements by more, nearly always falling short, and sometimes had the wrong sign.", "The highest power factor is sought among the dopings of 10¹⁷ to 10²¹ per cm³ that give the coefficient the carriers' own sign, and leave the Fermi level within 0.5 eV of the gap.", "Doping only moves the Fermi level in the static crystal's bands, which is crude at 10²¹ per cm³. Phonon drag and polarons are left out, and whether the crystal can be so doped or so heated isn't calculated.", "The remaining notes are on the crystal's structure and ground state.", "The gap in r²SCAN is typically 20 to 30% too narrow, by our tests."], "caution": "Some of these results are doubtful; see the notes after them.", "values": {"net_doping_per_cm3": [1e+18, 1e+19, 1e+20, 1e+21], "seebeck_coefficient_microvolt_per_K": {"300 K": [-370, -183, -54, null], "600 K": [-460, -266, -101, null], "900 K": [-514, -318, -140, null]}, "seebeck_coefficient_with_scattering_by_density_of_states_microvolt_per_K": {"300 K": [-326, -144, -33, null], "600 K": [-413, -221, -67, null], "900 K": [-464, -269, -98, null]}, "seebeck_coefficient_by_axis_microvolt_per_K": {"a": {"300 K": [-370, -183, -54, null], "600 K": [-460, -266, -102, null], "900 K": [-514, -318, -140, null]}, "c": {"300 K": [-370, -182, -54, null], "600 K": [-460, -266, -101, null], "900 K": [-513, -317, -139, null]}}, "conductivity_over_relaxation_time_1e18_per_ohm_m_s": {"300 K": [0.072, 0.72, 6.8, null], "600 K": [0.07, 0.7, 6.7, null], "900 K": [0.068, 0.68, 6.5, null]}, "conductivity_over_relaxation_time_by_axis_1e18_per_ohm_m_s": {"a": {"300 K": [0.072, 0.71, 6.7, null], "600 K": [0.07, 0.69, 6.6, null], "900 K": [0.068, 0.67, 6.5, null]}, "c": {"300 K": [0.074, 0.73, 6.9, null], "600 K": [0.071, 0.71, 6.8, null], "900 K": [0.069, 0.69, 6.6, null]}}, "fermi_level_above_the_conduction_band_bottom_eV": {"300 K": [-0.04, 0.03, 0.2, null], "600 K": [-0.15, -0.02, 0.18, null], "900 K": [-0.27, -0.08, 0.16, null]}, "conductivity_mass_in_electron_masses": {"300 K": [0.39, 0.39, 0.42, null], "600 K": [0.4, 0.4, 0.42, null], "900 K": [0.41, 0.41, 0.43, null]}, "seebeck_mass_in_electron_masses": {"300 K": [0.38, 0.38, 0.39, null], "600 K": [0.39, 0.39, 0.39, null], "900 K": [0.39, 0.39, 0.4, null]}, "highest_power_factor_over_relaxation_time_1e10_W_per_m_K2_s": {"300 K": 2.6, "600 K": 7.1, "900 K": 13}, "doping_at_that_power_factor_per_cm3": {"300 K": 2e+19, "600 K": 6e+19, "900 K": 1e+20}, "seebeck_coefficient_at_that_power_factor_microvolt_per_K": {"300 K": -132, "600 K": -134, "900 K": -137}, "gap_of_these_bands_eV": 5.05}, "structure": {"cell": {"a": 11.372, "c": 4.651}, "sites": [["Ca", "4g", 0.1648, 0.6648, 0], ["Ge", "2d", 0, 0.5, 0.5], ["Ge", "4g", 0.3664, 0.8664, 0], ["Ge", "8i", 0.0666, 0.1875, 0.4904], ["O", "8i", 0.001, 0.3833, 0.2519], ["O", "8i", 0.0279, 0.2806, 0.7759], ["O", "8i", 0.0678, 0.8598, 0.3387], ["O", "8i", 0.1698, 0.2343, 0.2311]], "relaxed_in": "r²SCAN", "starting_structure": "a measured one from the Crystallography Open Database"}, "ground_state": {"method": "r²SCAN", "program": "dft", "energy_above_hull_meV_per_atom": 2, "magnetic_order": "none"}, "notes_on_the_results": {"notes": ["The bands are r²SCAN's, corrected by a fit to HSE06's own levels at 34 k-points. Near the edges the fit misses a point that is left out of it by about 2 meV, on average.", "The bands have a gap of 5.05 eV, against a gap of 3.86 eV in r²SCAN with spin–orbit coupling.", "Within 0.3 eV of their bottom, the conduction bands have minima at Γ (one valley).", "The sums count the calculated bands' states within 1.2 eV of the band edges, with BoltzTraP2's limit on the Fermi function's argument (fd._FD_XMAX) set to 60. For the second set, our script finds the mean squared velocity at each energy in bins of 0.005 meV, on up to eight randomly shifted k-meshes.", "BoltzTraP2 interpolated the bands from 152 k-points that symmetry leaves distinct, and misses further points near the edges by about 2 meV. The crystal's lattice planes lie up to 11.4 Å apart, so each k-point near a band edge was put on a line of 12 across the zone, at right angles to those planes. As a check, the sums were repeated with lines of half as many, with other random shifts. That changes the given tables of Seebeck coefficients and conductivities by 1% or less, with a coefficient's size taken as at least 86 μV/K and at most 500.", "A null Seebeck coefficient at one doping is where the Fermi level would lie over 0.5 eV beyond the gap, which wasn't calculated."]}, "run_times": {"this_property": ["r²SCAN+SOC single point with band energies, 5 runs (50 atoms, 16 k-points): from 63 s (bands at 4 k-points) to 2.9 min (bands at 29 k-points) on 16 vCPUs, summing to 9.8 min.", "Gaussian-process model of a hybrid's correction to the bands, 3 runs: 1 to 2 s each on 4 vCPUs (Intel Xeon), summing to 4 s.", "HSE06+SOC single point with band energies, 5 runs (50 atoms, 6 k-points, bands at 6 k-points, light settings): 7.5 to 10 min each on 16 vCPUs, summing to 46 min.", "r²SCAN+SOC single point with band energies, 3 runs (50 atoms, 16 k-points): from 2.9 min (bands at 37 k-points) to 8.0 min (bands at 36 k-points) on 16 vCPUs (Intel Xeon), summing to 14 min.", "BoltzTraP2, band interpolation and Boltzmann transport, 2 runs (50 atoms, 64 bands): 49 s (105 irreducible k-points) and 52 s (152 irreducible k-points) on 4 vCPUs (AMD EPYC).", "BoltzTraP2, band interpolation and search for valleys (50 atoms, 64 bands, 49 irreducible k-points): 3 s on 4 vCPUs (AMD EPYC).", "Together these used 19 vCPU-hours."]}}